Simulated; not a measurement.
{"formula": "CuFeAlS4", "space_group": "P4_122", "property": "magnetic moments under pressure", "method": {"name": "r²SCAN, from cells of slightly less and more volume with the shape and atoms relaxed, at 0 K", "program": "dft", "known_error": "In our tests of r²SCAN on three strongly magnetic metals, the net moment's fall with pressure was within 12% of the measured one in two of them, but three times too small in YFe₂, and in 29 crystals whose d ln m/d ln V was 1 or more, another meta-GGA found no magnetic order in half, and typically differed by a factor of two in the rest."}, "notes": ["The remaining notes are on the crystal's structure and ground state.", "r²SCAN can give a metal moments that are too large, or that the real one lacks, and can choose the wrong order."], "caution": "The crystal's structure or ground state is in some doubt; see the notes after the results.", "values": {"log_moment_slope_with_log_volume": 1.65, "hydrostatic_bulk_modulus_GPa": 96.0}, "structure": {"cell": {"a": 6.914, "c": 9.712}, "sites": [["Cu", "4c", 0.2462, 0.2462, 0.375], ["Fe", "4a", 0, 0.247, 0], ["Al", "4b", 0.5, 0.2496, 0], ["S", "8d", 0.015, 0.2431, 0.7614], ["S", "8d", 0.2431, 0.4804, 0.9968]], "relaxed_in": "r²SCAN", "starting_structure": "a calculated one from the Open Quantum Materials Database"}, "ground_state": {"method": "r²SCAN", "program": "dft", "energy_above_hull_meV_per_atom": 59, "magnetic_order": "antiferromagnetic"}, "notes_on_the_results": {"notes": ["With 2% less and more volume (steps of 0.02 in ln V), and the shape and atoms relaxed, in the same magnetic order, the pressure changes by +2.01 and −1.83 GPa, which is a bulk modulus of 96.0 GPa. Each 1% of volume changes a by 0.32% and c by 0.35%.", "The integral of the spin density's size, which is 0.37 μB per atom, changes by −3.30% when squeezed and by +3.30% when stretched, so d ln m/d ln V is 1.65.", "The remaining notes are on the crystal's structure and ground state.", "In its magnetic order, a distortion strains the crystal by up to 0.4% and shifts atoms by up to 0.02 Å, which is averaged out in the structure that is given.", "The ground state's bands, in r²SCAN, touch or overlap only slightly, and that functional can close a real gap."]}, "run_times": {"this_property": ["r²SCAN relaxation in a fixed cell, 6 runs (28 atoms, 192 k-points, spin-polarised): from 6.0 min (2 steps) to 9.0 min (4 steps) on 16 vCPUs (Intel Xeon), summing to 45 min."]}}